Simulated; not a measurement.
{"formula": "HfNi4Au", "space_group": "F-43m", "property": "orbital make-up of the electronic states", "method": {"name": "r²SCAN, with Löwdin's projections of the states", "program": "our DFT code", "known_error": "In our tests on 61 crystals, our DFT code and VASP agreed within 0.05 eV on a centre and 1 point on a share nine times in ten, but another choice of orbitals often changes a share by 10 to 60% of itself, and typically moves a centre by 0.1 eV, or by 0.3 for an early metal's d and 0.7 for a metal's p."}, "notes": ["Our DFT code projects the states on free atoms' orbitals, made orthogonal by Löwdin's method, and our own script averages over energy, so counts and shares are approximate.", "A shell's centre is the mean energy of the middle 80% of its filled states, over all its element's atoms, and its marks are the means around their 10% and 90% points. Its count includes its share of the bonds, so a formally empty shell has one too.", "Energies are from the Fermi level, and states are counted down to −12 eV, or −17 for Hf 5d. A shell may have gaps between its marks, so its centre is a mean and needn't be a level. Weight in a distant band can pull a mark far out, and the centre too.", "Densities of states are of both spins, and are converged to about 5%, except beside narrow peaks and in dips. Those at the Fermi level are averaged over about 0.1 eV, so beside a steep edge they take in its tail.", "The rest of the states lies in shells that aren't named, such as most elements' outer s, or in no orbital, as between the atoms. Most metals' empty p shells aren't projected on, so their neighbours' counts and shares take in part of that weight.", "These states are calculated without spin–orbit coupling, which would split Au 5d and Hf 5d."], "caution": "The crystal's structure or ground state is in some doubt; see the notes after the results.", "structure": {"cell": {"a": 6.752}, "sites": [["Hf", "4a", 0, 0, 0], ["Ni", "16e", 0.6245, 0.6245, 0.6245], ["Au", "4c", 0.25, 0.25, 0.25]], "relaxed_in": "r²SCAN", "starting_structure": "a calculated one, made by putting other elements into a structure from the Materials Project or the Crystallography Open Database and relaxing it with the learned potential PET-OMat"}, "values": {"filled_shells": {"Hf 5d": {"electrons_per_atom": 3.2, "centre_eV": -3.04, "lower_mark_eV": -6.1, "upper_mark_eV": -0.8}, "Ni 3d": {"electrons_per_atom": 8.9, "centre_eV": -1.93, "lower_mark_eV": -3.7, "upper_mark_eV": -0.6}, "Au 5d": {"electrons_per_atom": 9.6, "centre_eV": -5.24, "lower_mark_eV": -6.1, "upper_mark_eV": -2.4}}, "states_at_the_fermi_level_per_eV_per_atom": 0.62, "mean_states_per_eV_per_atom_in_ranges_from_the_fermi_level": {"−1.5 to 0 eV": 1.87, "−0.3 to 0 eV": 0.66, "0 to 0.3 eV": 0.54, "0 to 1.5 eV": 0.54}, "shares_at_the_fermi_level_percent": {"Ni 3d": 82, "Hf 5d": 6, "Au 5d": 1, "the rest": 10}, "states_at_the_fermi_level_per_eV_per_atom_of_its_element": {"Hf 5d": 0.22, "Ni 3d": 0.76, "Au 5d": 0.055}}, "ground_state": {"method": "r²SCAN", "program": "our DFT code", "energy_above_hull_meV_per_atom": 0, "magnetic_order": "none", "kind_of_order_is_decided_in_this_method": false}, "notes_on_the_results": {"notes": ["Within 1.5 eV of the Fermi level the density of states, per eV and atom and averaged over about 0.1 eV, is highest (3.39) at −0.90 eV. It stays above half of that from −1.18 to −0.58 eV. Within 1.5 eV of the Fermi level it is lowest (0.29) at the upper end of that range.", "The remaining notes are on the crystal's structure and ground state.", "The magnetic order is undecided, since the lowest states are too close to rank with confidence."]}, "run_times": {"this_property": ["Our DFT code, r²SCAN single point with density of states (6 atoms, 9×9×9 k-mesh, 17×17×17 k-mesh for the density of states): 38 s on 4 vCPUs (AMD EPYC)."]}}